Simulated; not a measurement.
{"formula": "SrZnOS", "space_group": "Pnma", "property": "elastic stiffness", "method": {"name": "r²SCAN, from the stresses under strains of about 1% with the atoms relaxed, at 0 K", "program": "dft", "known_error": "In our tests of r²SCAN on semiconductors and insulators without moments, the bulk modulus was typically 6% from the measured one (167 crystals), and the shear modulus 4%, mostly too high (57)."}, "notes": ["The constants are the independent ones, in Voigt's notation, with x along a and y in the plane of a and b.", "The first three moduli are a polycrystal's, as Hill's means of Reuss's and Voigt's bounds, and they give the sound speeds and the Debye temperature. The hydrostatic bulk modulus is a single crystal's, in the limit of zero pressure. The minimum conductivity is Cahill's estimate of what vibrations alone would carry in the same solid fully disordered, at high temperature, and isn't the crystal's.", "An elastically stable crystal can still have unstable vibrations.", "The remaining notes are on the crystal's structure and ground state.", "The gap in r²SCAN is typically 20 to 30% too narrow, by our tests."], "values": {"bulk_modulus_GPa": 65.9, "shear_modulus_GPa": 32.6, "young_modulus_GPa": 84.0, "poisson_ratio": 0.29, "elastically_stable": true, "elastic_constants_GPa": {"C11": 148, "C12": 25.8, "C13": 37.2, "C22": 122, "C23": 53.1, "C33": 94.3, "C44": 42.9, "C55": 28.6, "C66": 20.2}, "density_g_per_cm3": 4.28, "hydrostatic_bulk_modulus_GPa": 65.6, "bulk_modulus_bounds_GPa": [65.6, 66.2], "shear_modulus_bounds_GPa": [30.4, 34.9], "universal_anisotropy_index": 0.74, "bulk_over_shear_modulus": 2.02, "young_moduli_along_x_y_z_GPa": [133, 91.8, 66.4], "linear_compressibilities_along_x_y_z_per_TPa": [4.39, 4.52, 6.33], "longitudinal_sound_speed_km_per_s": 5.06, "transverse_sound_speed_km_per_s": 2.76, "mean_sound_speed_km_per_s": 3.08, "debye_temperature_K": 341, "minimum_lattice_thermal_conductivity_W_per_m_K": 0.81}, "structure": {"cell": {"a": 5.969, "b": 3.916, "c": 13.347}, "sites": [["Sr", "4c", 0.2527, 0.25, 0.0989], ["Zn", "4c", 0.3234, 0.25, 0.8174], ["O", "4c", 0.1527, 0.25, 0.6954], ["S", "4c", 0.2549, 0.25, 0.4164]], "relaxed_in": "r²SCAN", "starting_structure": "a calculated one from the Open Quantum Materials Database"}, "ground_state": {"method": "r²SCAN", "program": "dft", "energy_above_hull_meV_per_atom": 9, "magnetic_order": "none"}, "notes_on_the_results": {"notes": ["The remaining notes are on the crystal's structure and ground state.", "The crystal lies 9 meV per atom above another structure of this formula, one from OQMD in space group P6_3mc."]}, "run_times": {"this_property": ["r²SCAN relaxation in a fixed cell for the elastic constants, 7 runs (16 atoms, 64 k-points): from 6 s (1 step) to 16 s (5 steps) on 16 vCPUs (AMD EPYC), summing to 92 s."]}}